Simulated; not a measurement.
{"what": "Modifying a surface, as before an etch: added F, on bare TiN(100)", "coverage": "1 F atom in the cell, which is 1.4 per nm², or 1/8 for each (1×1) cell of the unreconstructed face", "series": "The coverage changes, through 1, 2, 4, 6, 8, 12 and 16 in the cell.", "method": "Plane-wave PAW DFT in our DFT code, with a smooth cutoff centred on 570 eV, a shifted 4×4 mesh, a dipole correction, and Gaussian smearing of 0.2 eV, extrapolated to zero. Slabs and gases were relaxed in r²SCAN+rVV10. RPBE and rev-vdW-DF2 are single points on the r²SCAN+rVV10 structures and lattice, and of those only rev-vdW-DF2 has dispersion. The cell keeps the untreated lattice, so a modified layer can be strained. Energies have no zero-point, thermal or spin–orbit terms, and none is a barrier. Each slab's energy had a search for lower electronic states, spin-polarised ones included. Each gas is the lowest of a few shapes, in each functional's own lowest spin, which needn't be the measured ground state.", "starting_surface": "Ti₃₂N₃₂, over 71.4 Å². The slab was cut from the bulk crystal, with 4 atomic layers. The lowest 2 are held at the bulk's places.", "search": "Basin hopping with short anneals, on the learned potentials PET-MAD-XS and PET-MAD-S (1.6), which have no spin, tried 5,711 structures, with the added atoms on the surface, in its bonds and beneath it. The lowest structures with other added elements were also tried here, first on a learned potential. The surface's own atoms could move, but none was added or lost. A structure didn't count if a molecule had come off, if two like added atoms had bonded, if one lay among the held atoms, or if it stood over 6 Å above the starting top. DFT calculated 1 of them and relaxed 1, with PET-MAD-S choosing the optimiser's steps. DFT ranked them without spin, apart from the few that had a search for lower states. The lowest in this cell needn't be the real surface's form, nor one that it can reach.", "known_errors": "This surface's values haven't been checked against measurements. On elemental metals, r²SCAN+rVV10 overbound 14 measured adatoms by a mean 12% of their bonds (0.41 eV), and RPBE erred by 5%. Against nine measured enthalpies of reactions among main-group gases, the bare electronic energies were off by a mean 2% (0.16 eV) in r²SCAN+rVV10, 8% in RPBE, 5% in rev-vdW-DF2 and 2% in HSE06. Against four of tungsten's fluorides, which also lack spin–orbit coupling, r²SCAN+rVV10 overbound by a mean 7% (0.9 eV). Removal energies haven't been checked against measurements, and aren't etch rates. They can jump by several eV between coverages, with how well the hole heals. Of about 1,600 whose remaining atoms another calculation also reached, a fifth were over 10% lower with the rest in its lowest known form. RPBE's removal energies can be far below the others'. In one test each on Si, TiN and HfO₂, relaxing the slabs in RPBE at its own volume raised them by 1, 5 and 19% (up to 0.65 eV), which closed under a fifth of that difference. A second search, twice as hard and from another seed, ended over 0.05 eV a cell above or below the first in 3 of 78 plain overlayers, and in 33 of 76 rebuilt layers. Those 33 differed by a median 3% of the mean reaction energy (0.04 eV), and four by over 10%. On the same structures and one k-point, VASP differed from our DFT code by a mean 0.7% in both 173 reaction energies (0.01 eV) and 100 removal energies (0.03 eV). We relaxed six structures on this face again in r²SCAN+rVV10, on a slab with two more free layers. That raised their mean reaction energies by 1 to 5% (0.05 to 0.13 eV), and moved their changes of the work function by at most 4%.", "lowest_structure_in_r²SCAN+rVV10": "The added atoms lie on the surface, and break none of its back bonds.", "reaction_energies_eV (negative is downhill)": [{"reaction": "1/2 F₂(g) → F(surface)", "mean_from_the_starting_surface": {"r²SCAN+rVV10": -4.66, "RPBE": -4.14, "rev-vdW-DF2": -4.33}, "methods_on_its_sign": "they agree"}, {"reaction": "F(g) → F(surface)", "mean_from_the_starting_surface": {"r²SCAN+rVV10": -5.53, "RPBE": -5.11, "rev-vdW-DF2": -5.51}, "methods_on_its_sign": "they agree"}, {"reaction": "HF(g) → F(surface) + 1/2 H₂(g)", "mean_from_the_starting_surface": {"r²SCAN+rVV10": -1.85, "RPBE": -1.44, "rev-vdW-DF2": -1.62}, "methods_on_its_sign": "they agree"}], "taking_off_an_atom": {"about": "The energy to take one atom of the surface into the gas, alone or with ligands from within 5 Å. PET-MAD-S ranked up to 12 unlike atoms that have enough within that reach, mostly with only their own and the nearest others, and DFT relaxed what the easiest of those left behind. That had no further search, so each value is an upper bound on its reaction's energy in this cell. A lone atom was taken from a modified site. Bonds and moves are net changes, since a like atom can drop into the hole. Only these products were tried.", "from_this_surface": [{"leaves_as": "TiF(g)", "its_unpaired_electrons_in_r²SCAN+rVV10": 3, "energy_eV": {"r²SCAN+rVV10": 7.77, "RPBE": 6.9, "rev-vdW-DF2": 8.04}, "methods_on_the_sign": "they agree", "bonds_cut": {"Ti–N": 5}, "its_ligands": "It had 1 of its 1 ligand already.", "atoms_tried": 2, "largest_move_of_the_rest_Å": 0.1}], "from_the_starting_surface": [{"leaves_as": "Ti(g)", "its_unpaired_electrons_in_r²SCAN+rVV10": 4, "energy_eV": {"r²SCAN+rVV10": 8.52, "RPBE": 8.07, "rev-vdW-DF2": 9.17}, "methods_on_the_sign": "they agree", "bonds_cut": {"Ti–N": 5}, "atoms_tried": 1, "largest_move_of_the_rest_Å": 0.13}]}, "the_modified_layer": {"about": "All in r²SCAN+rVV10, as means over each group. For the surface's own atoms, two numbers are the values before and after the modification. Bonds are judged by distance. A back bond joins two of the starting surface's atoms, other than H and terminal groups, and counts as broken once it's 25% longer or another atom has gone into it. ICOHP (more negative for a stronger covalent bond, and not a bond energy) and the bond order ICOBI come from our DFT code's own, still provisional projection, and compare only between bonds of the same elements. Bader's charges are left out where their basins are in doubt. Löwdin's depend on the projection, and show only trends.", "added_atoms": [{"atoms": "1 F, bonded to 1 Ti", "height_over_those_Å": 1.81, "Bader_charge_e": -0.69, "Löwdin_charge_e": -0.47, "F–Ti": {"length_Å": 1.814, "ICOHP_eV": -5.68, "ICOBI": 0.79}}], "lowest_and_highest_added_atom_over_the_starting_top_Å": [1.97, 1.97], "mean_distance_to_the_nearest_like_added_atom_Å": {"F": 8.45}, "the_surface's_atoms": [{"atoms": "1 Ti, bonded to 1 F of the added atoms", "rise_Å": 0.31, "Bader_charge_e": [1.84, 2.07], "change_of_Löwdin_charge_e": 0.2, "back_bonds_an_atom": {"before": 5.0, "kept": 5.0}, "kept_back_bonds": {"to": "N", "length_Å": [2.092, 2.161], "ICOHP_eV": [-3.51, -2.97], "ICOBI": [0.577, 0.473]}}], "broken_back_bonds_in_the_cell": 0}, "levels_eV": {"work_function_before_and_after": {"r²SCAN+rVV10": [2.8, 3.68], "RPBE": [2.63, 3.51], "rev-vdW-DF2": [3.19, 4.0]}, "its_change": {"r²SCAN+rVV10": 0.88, "RPBE": 0.87, "rev-vdW-DF2": 0.81}}, "other_structures": {"others_that_r²SCAN+rVV10_relaxed_to_within_0.01_to_0.2_eV_a_cell": 0}, "structure": {"about": "Relaxed in r²SCAN+rVV10, in Cartesian Å, and without its 32 deepest atoms.", "cell": [[8.449, 0.0, 0.0], [0.0, 8.449, 0.0], [0.0, 0.0, 26.0]], "added": ["F 2.11 6.34 10.35"], "others": ["Ti 2.11 6.34 8.54", "N 4.22 2.11 8.38", "N 6.34 4.23 8.38", "N 6.34 8.45 8.38", "N 0.00 2.11 8.38", "N 2.11 4.21 8.34", "N 4.24 6.34 8.34", "N 8.44 6.34 8.34", "N 2.11 0.01 8.34", "Ti 6.34 2.11 8.23", "Ti 8.45 0.00 8.23", "Ti 4.22 0.00 8.23", "Ti 4.22 4.22 8.23", "Ti 8.45 4.22 8.23", "Ti 2.11 2.11 8.22", "Ti 6.34 6.34 8.22", "N 2.11 6.34 6.27", "N 6.34 6.34 6.24", "N 2.11 2.11 6.24", "N 0.00 0.00 6.24", "N 4.22 4.22 6.24", "N 4.22 0.00 6.24", "N 0.00 4.22 6.24", "N 6.34 2.11 6.24", "Ti 6.34 4.23 6.22", "Ti 6.34 8.45 6.22", "Ti 0.00 2.11 6.22", "Ti 4.22 2.11 6.22", "Ti 2.11 4.26 6.21", "Ti 0.03 6.34 6.21", "Ti 4.19 6.34 6.21", "Ti 2.11 8.41 6.21"]}, "run_times": ["r²SCAN+rVV10 relaxation of the starting surface in our DFT code, with other functionals' single points (64 atoms): 906 s on 16 vCPUs (AMD EPYC).", "r²SCAN+rVV10 relaxations of a gas in our DFT code, with other functionals' single points, 6 runs (1 to 2 atoms): 29 to 1,892 s each on 8 vCPUs (AMD EPYC).", "relaxations with the treatment undone, on the learned potential PET-MAD-S (1.6): 21 s on 32 vCPUs (AMD EPYC).", "r²SCAN+rVV10 relaxations of the surfaces that products leave behind, in our DFT code, with other functionals' single points, 2 runs (63 atoms): 399 to 610 s each on 32 vCPUs (AMD EPYC).", "basin hopping on the learned potentials PET-MAD-XS and PET-MAD-S (1.6), 2 runs (65 atoms): 513 to 758 s each on 16 vCPUs (AMD EPYC, Intel Xeon).", "r²SCAN+rVV10 relaxations of a coverage's candidates in our DFT code, with other functionals' single points (65 atoms): 699 s on 32 vCPUs (AMD EPYC).", "relaxations with a learned potential, and not DFT (65 atoms): 1 s on one shared H100.", "a look for atoms to remove, on the learned potential PET-MAD-S (1.6): 16 s on 32 vCPUs (AMD EPYC 9755)."]}